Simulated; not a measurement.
{"title": "H₂O replacing H on (*Ge)(*GeH)(*Si)SiH, on Si₀.₅Ge₀.₅(100)-(2×1), with one H on each dimer atom, at site 2", "sort": "exchange of an end group", "process": "chemical etching, by neutral molecules or atoms in a vacuum, with no ions, light or solvent", "equation": "(*Ge)(*GeH)(*Si)SiH + H₂O(g) → (*Ge)(*GeH)(*Si)Si(OH) + H₂(g)", "notation": "A star marks an atom that is bound to the rest of the solid, a dot a dangling bond, and (g) one molecule or atom in the gas.", "surface": "Si₀.₅Ge₀.₅(100)-(2×1), with one H on each dimer atom.", "molecules": ["H₂O, water"], "series": [{"series": "A molecule breaks one of a surface atom's bonds (the proton's relay: none; the surface: Si₀.₅Ge₀.₅(100)-(2×1), with one H on each dimer atom; the site: 2; the bond: to H; the atom's end groups: H; the atom's bonds to the solid: 3)", "what_changes": "the etchant", "here": "H₂O"}, {"series": "A molecule breaks one of a surface atom's bonds (the etchant: H₂O; the surface: Si₀.₅Ge₀.₅(100)-(2×1), with one H on each dimer atom; the site: 2; the bond: to H; the atom's end groups: H; the atom's bonds to the solid: 3)", "what_changes": "the proton's relay", "here": "none"}, {"series": "A molecule breaks one of a surface atom's bonds (the etchant: H₂O; the proton's relay: none; the atom's end groups: H; the atom's bonds to the solid: 3; the kind of bond: an end group's)", "what_changes": "the surface and its site", "here": "Si₀.₅Ge₀.₅(100)-(2×1), with one H on each dimer atom; site 2; (*Ge)(*GeH)(*Si)SiH; bond to H"}], "method": {"slab": "The slab was cut from the bulk crystal, with 7 atomic layers and an H-capped back. The lowest 2 layers and their H are held. For this record DFT relaxed all but the 32 held atoms of the slab's 80 (Ge₂₈Si₂₈H₂₄), in a periodic cell of 11.07 by 11.07 Å at 90° (1.22 nm²) that is 27.5 Å high.", "dft": "Plane-wave PAW DFT, with a cutoff of 540 eV (around which the plane waves fade out), a 2×2 mesh of k-points shifted from Γ by 0.5 and 0.5 of a step, Gaussian smearing of 0.01 eV and a dipole correction. Each gas is one molecule in a box, at the same cutoff. Structures were converged on r²SCAN+rVV10's own forces, to 0.03 eV/Å unless a doubt says otherwise, by our optimiser, in which a learned potential only chooses the next point. Each energy is then a single point with a search for lower electronic states, magnetic ones included. The values in HSE06-D3(BJ), rev-vdW-DF2, RPBE and ωB97M-V are such single points on r²SCAN+rVV10's structures, and not those methods' own minima or saddles. RPBE has no dispersion term, so can put a state that dispersion binds, as it does a large adsorbed molecule, far too high. The values on a finer k-mesh are single points on the same structures.", "search": "Paths were searched with the potential PET-MAD (PET-MAD-S 1.6, learned from r²SCAN without spin), with D3(BJ) added. From 1 choice of reacting atoms it relaxed 112 poses with the bonds half made, tried to climb from 16 of them to saddles, and drove the bonds from 10 other starts, and found 26 paths, repeats included. 2 of the lowest paths were then tried in DFT. The record gives one that runs downhill from the gas if there is one, and otherwise the lowest, preferring those without side reactions. Each saddle has a negative curvature in DFT, and was followed down on both sides. A lower path, or another reaction altogether, may exist. Any barrier between the gas and the path's start wasn't searched for in DFT. Beside those counts, a second search from 40 new starts, with another learned potential, offered DFT one further path. The lowest product was also sought by a second search, from new starts.", "clusters": "A value “on a cluster” is the slab's in ωB97M-V, plus the named method's less ωB97M-V's on H12Ge2OSi2, which is cut from each structure around the reacting atoms, with H on its 8 cut bonds. A gas is its own cluster. Those runs are the DFT code's, all-electron and scalar-relativistic, with the functionals in x2c-TZVPPall with added diffuse functions, and with no counterpoise correction. CCSD(T) is on restricted Hartree–Fock orbitals, with a frozen core and frozen natural orbitals, in x2c-TZVPPall, and MP2 adds the step to x2c-QZVPPall with diffuse functions, without extrapolating. Whatever the cluster leaves out, such as most of a molecule's binding by dispersion, stays the hybrid's. As a test of the cut, the change from r²SCAN+rVV10 to ωB97M-V in the barrier differs by 0.02 eV between cluster and slab, or 1% of that value.", "zero_point_terms": "They are harmonic, from the vibrations of 9 atoms at and around the reacting bonds, with all the others held.", "warnings": "The optimiser's points go through the program's interface for dynamics, which can warn of a trajectory's energy whenever the search jumps to an unrelated structure. A real change of electronic state at a given structure shows against its single point, and is then listed as a doubt."}, "known_errors": ["Where 17 saddles from the same search were set against experiments, mostly for small molecules on silicon and metals, r²SCAN+rVV10's energy from the gas was off by 0.38 eV on average (70% of their mean size), and too low in 16. Against seven measured activation energies of eliminations from silanes, halodisilanes and germanes in the gas, r²SCAN+rVV10 with zero-point terms was off by 0.18 eV on average (8%), and missed our mark on the changes between like reactions (0.28 eV off, or about 100% of their mean size). On those molecules ωB97M-V (7%) and CCSD(T) (5%) met our marks. The highest step of one atom's removal didn't predict the measured activation energies of eight whole etches of Si and SiO₂, and missed our mark. Three of those, all by halogens or their atoms, had a stage for which no path to a stable product was found, and the other five were off by 0.8 eV on average (about 80%).", "In a random 44 steps with a whole barrier, a harder search from another seed moved that by a mean 0.04 eV (3%), and lowered no highest saddle by over 0.05 eV, but in two it found only a barrier 0.3 or 0.5 eV (5 or 48%) higher. Of eight with a partial or stray path, it lowered one by 1.05 eV (75% of those barriers' mean). Of 11 with no barrier, it gave a saddle in one. ", "Energies are electronic ones, extrapolated to no smearing, with no zero-point, thermal or entropy terms and no spin–orbit coupling. They hold for this slab and coverage, and the slab's size wasn't varied for this case."], "doubts": ["The alloy is one random arrangement, with each layer half Ge and every dimer Si–Ge, whereas Ge gathers at a real face."], "reacting_bonds": {"mechanism_searched": "The reacting Si atom gains OH, and the H atom from which it parts gains H.", "site_and_mechanism": "directly", "bonds_to_form": ["Si49–O81", "H73–H82"], "bonds_to_break": ["O81–H82", "Si49–H73"]}, "outcome": "One saddle was found on the path.", "values": [{"quantity": "barrier", "definition": "The energy of the saddle less that of the adsorbed complex. The path itself starts 0.07 eV above the latter, and no barrier between those two was calculated.", "eV": {"r²SCAN+rVV10": 1.57, "CCSD(T) on a cluster": 1.88, "HSE06-D3(BJ)": 1.64, "rev-vdW-DF2": 1.49, "RPBE": 1.55, "ωB97M-V": 1.79, "r²SCAN+rVV10 on a finer k-mesh": 1.57}, "agreement": "The slab's 4 methods with dispersion span 0.30 eV, or 19% of r²SCAN+rVV10's value.", "zero_point_term_to_add_eV": {"r²SCAN+rVV10": -0.11}}, {"quantity": "saddle's energy from the gas", "definition": "The energy of the saddle less that of the reactants apart. It's negative where the saddle lies below the gas's level.", "eV": {"r²SCAN+rVV10": 1.32, "CCSD(T) on a cluster": 1.63, "HSE06-D3(BJ)": 1.41, "rev-vdW-DF2": 1.28, "RPBE": 1.67, "ωB97M-V": 1.52, "r²SCAN+rVV10 on a finer k-mesh": 1.31}, "agreement": "The slab's 4 methods with dispersion agree on the sign, and span 0.24 eV, or 18% of r²SCAN+rVV10's value. RPBE, without dispersion, has the same sign as r²SCAN+rVV10.", "zero_point_term_to_add_eV": {"r²SCAN+rVV10": -0.05}}, {"quantity": "reverse barrier", "definition": "The energy of the saddle less that of the path's end.", "eV": {"r²SCAN+rVV10": 2.0, "CCSD(T) on a cluster": 2.26, "HSE06-D3(BJ)": 2.0, "rev-vdW-DF2": 1.96, "RPBE": 2.03, "ωB97M-V": 2.17, "r²SCAN+rVV10 on a finer k-mesh": 2.0}, "agreement": "The slab's 4 methods with dispersion span 0.21 eV, or 10% of r²SCAN+rVV10's value.", "zero_point_term_to_add_eV": {"r²SCAN+rVV10": 0.02}}, {"quantity": "largest rise", "definition": "Each method's own largest rise from one state to a later one, between the reactants and the products, among the states that it calculated. In r²SCAN+rVV10 it's from the adsorbed complex to the saddle.", "eV": {"r²SCAN+rVV10": 1.57, "CCSD(T) on a cluster": 1.88, "HSE06-D3(BJ)": 1.64, "rev-vdW-DF2": 1.49, "RPBE": 1.67, "ωB97M-V": 1.79, "r²SCAN+rVV10 on a finer k-mesh": 1.57}, "agreement": "The slab's 4 methods with dispersion span 0.30 eV, or 19% of r²SCAN+rVV10's value.", "zero_point_term_to_add_eV": {"r²SCAN+rVV10": -0.11}}, {"quantity": "adsorption energy", "definition": "The energy of the adsorbed complex less that of the reactants apart. It's negative where the gas binds, before it reacts. Only places near the reacting sites were searched.", "eV": {"r²SCAN+rVV10": -0.25, "CCSD(T) on a cluster": -0.25, "HSE06-D3(BJ)": -0.23, "rev-vdW-DF2": -0.21, "RPBE": 0.12, "ωB97M-V": -0.26, "r²SCAN+rVV10 on a finer k-mesh": -0.25}, "agreement": "The slab's 4 methods with dispersion agree on the sign, and span 0.05 eV, or 20% of r²SCAN+rVV10's value. RPBE, without dispersion, has the opposite sign to r²SCAN+rVV10.", "zero_point_term_to_add_eV": {"r²SCAN+rVV10": 0.06}}, {"quantity": "reaction energy", "definition": "The energy of the products apart less that of the reactants apart. It's negative where the step releases energy. The surface after was relaxed from this path's end, and may not be in its lowest form.", "eV": {"r²SCAN+rVV10": -0.62, "CCSD(T) on a cluster": -0.54, "HSE06-D3(BJ)": -0.48, "rev-vdW-DF2": -0.6, "RPBE": -0.41, "ωB97M-V": -0.55, "r²SCAN+rVV10 on a finer k-mesh": -0.62}, "agreement": "The slab's 4 methods with dispersion agree on the sign, and span 0.14 eV, or 23% of r²SCAN+rVV10's value. RPBE, without dispersion, has the same sign as r²SCAN+rVV10.", "zero_point_term_to_add_eV": {"r²SCAN+rVV10": -0.14}}, {"quantity": "reaction energy before anything leaves", "definition": "The energy of the path's end less that of the reactants apart.", "eV": {"r²SCAN+rVV10": -0.68, "CCSD(T) on a cluster": -0.64, "HSE06-D3(BJ)": -0.58, "rev-vdW-DF2": -0.67, "RPBE": -0.36, "ωB97M-V": -0.65, "r²SCAN+rVV10 on a finer k-mesh": -0.68}, "agreement": "The slab's 4 methods with dispersion agree on the sign, and span 0.10 eV, or 15% of r²SCAN+rVV10's value. RPBE, without dispersion, has the same sign as r²SCAN+rVV10.", "zero_point_term_to_add_eV": {"r²SCAN+rVV10": -0.08}}, {"quantity": "desorption energy of what leaves", "definition": "The energy of the products apart less that of the path's end. It includes the surface's relaxation afterwards, and no barrier to it was searched for.", "eV": {"r²SCAN+rVV10": 0.06, "CCSD(T) on a cluster": 0.1, "HSE06-D3(BJ)": 0.1, "rev-vdW-DF2": 0.07, "RPBE": -0.05, "ωB97M-V": 0.1, "r²SCAN+rVV10 on a finer k-mesh": 0.06}, "agreement": "The slab's 4 methods with dispersion agree on the sign, and span 0.04 eV. RPBE, without dispersion, has the opposite sign to r²SCAN+rVV10.", "zero_point_term_to_add_eV": {"r²SCAN+rVV10": -0.07}}], "rate_constants": {"about": "log₁₀ of rates in s⁻¹ over one saddle at one site, by harmonic transition-state theory. Each takes its method's energies, and r²SCAN+rVV10's quantum vibrations of the atoms that the zero-point terms cover, with those under 50 cm⁻¹ raised to that. The spread is that of the methods with dispersion. It isn't the whole error, since tunnelling, other paths, anharmonic motion and the other atoms' entropy are left out. None is given where a barrier is too low for the theory, or from a molecule that the method binds by under 3kT. They haven't been checked against measurements, and aren't rates of growth or etching.", "tables": [{"of": "From the gas over the saddle. It's for a free site and an ideal gas at 1 Torr, and holds while adsorbed molecules mostly desorb again. None is given where they would mostly fill the site.", "rates": [{"celsius": 25, "log10_per_second": {"r²SCAN+rVV10": -18.5, "CCSD(T) on a cluster": -23.7, "HSE06-D3(BJ)": -20.1, "rev-vdW-DF2": -18.0, "RPBE": -24.5, "ωB97M-V": -22.0}, "spread_in_decades": 5.7}, {"celsius": 250, "log10_per_second": {"r²SCAN+rVV10": -9.4, "CCSD(T) on a cluster": -12.4, "HSE06-D3(BJ)": -10.3, "rev-vdW-DF2": -9.1, "RPBE": -12.8, "ωB97M-V": -11.4}, "spread_in_decades": 3.3}, {"celsius": 600, "log10_per_second": {"r²SCAN+rVV10": -4.4, "CCSD(T) on a cluster": -6.2, "HSE06-D3(BJ)": -5.0, "rev-vdW-DF2": -4.2, "RPBE": -6.5, "ωB97M-V": -5.6}, "spread_in_decades": 2.0}]}, {"of": "From the adsorbed complex over the saddle. The molecule can desorb instead, so this doesn't rank gases by how readily they react.", "rates": [{"celsius": 25, "log10_per_second": {"r²SCAN+rVV10": -12.6, "CCSD(T) on a cluster": -17.9, "HSE06-D3(BJ)": -13.9, "rev-vdW-DF2": -11.4, "RPBE": null, "ωB97M-V": -16.3}, "spread_in_decades": 6.5}, {"celsius": 250, "log10_per_second": {"r²SCAN+rVV10": -2.2, "CCSD(T) on a cluster": -5.2, "HSE06-D3(BJ)": -2.9, "rev-vdW-DF2": -1.5, "RPBE": null, "ωB97M-V": -4.3}, "spread_in_decades": 3.7}]}]}, "notes": ["A separate search over sites and conformers found no product of this equation alone that lies more than 0.05 eV below this path's."], "states": {"about": "All of these are r²SCAN+rVV10's, unless a key names another method. An atom's number is its place in the cell, and a bonded neighbour is any atom within about 1.3 times the sum of the covalent radii, which at a saddle can be a mere contact. Energies count from the surface before the step, with any arriving gas far away. An imaginary wavenumber is from DFT's curvature along a direction that the optimiser's model gave, so its size is a lower limit. Stiff vibrations are the harmonic ones above 1300 cm⁻¹, of the atoms around the reacting bonds alone. Bader's charges are left out where their basins were doubtful, and on a slab with covalent bonds between like atoms, where their signs can mislead. Löwdin's are on another scale, and are too positive by the electrons that their orbitals miss, as their mean shows. A slab's gap and edges are those of the whole thin slab at its k-points, surface states and underside included, so they aren't the material's own. Those points omit Γ, so they can overstate even the slab's gap, and serve only to compare states. Where a molecule has no bound empty level, its LUMO is a state of its box. The dipole is the whole cell's, and is positive where its positive end is on top.", "in_order": [{"state": "the surface before the step", "is": "a minimum", "lengths_Å": {"Si49–H73": 1.49}, "stiff_vibrations_per_cm": [2055, 2159], "bonded_neighbours_Å": {"Si49": "H73 1.49, Si42 2.36, Ge41 2.40, Ge52 2.45", "H73": "Si49 1.49"}, "loewdin_charges_e": {"Si49": 0.2, "H73": -0.04, "mean of all atoms": 0.03}, "gap_eV": {"r²SCAN+rVV10": 1.68, "HSE06-D3(BJ)": 2.07}, "band_edges_from_the_vacuum_eV": {"r²SCAN+rVV10": {"highest_filled": -5.06, "lowest_empty": -3.38}, "HSE06-D3(BJ)": {"highest_filled": -5.27, "lowest_empty": -3.2}}, "dipole_e_Å": 0.01}, {"state": "the arriving gas", "is": "a molecule of H₂O", "lengths_Å": {"O81–H82": 0.96}, "stiff_vibrations_per_cm": [1642, 3811, 3913], "bonded_neighbours_Å": {"O81": "H82 0.96, H83 0.96", "H82": "O81 0.96"}, "loewdin_charges_e": {"O81": -0.73, "H82": 0.43, "mean of all atoms": 0.04}, "homo_lumo_gap_eV": {"r²SCAN+rVV10": 7.22, "HSE06-D3(BJ)": 7.97}}, {"state": "the adsorbed complex", "is": "a minimum off the path, the lowest that was found with the gas whole, which may lie at another site", "energy_eV": -0.25, "lengths_Å": {"O81–H82": 0.96, "H82–H75": 2.02, "H82–Si51": 2.93}, "stiff_vibrations_per_cm": [1637, 2053, 2178, 3750, 3839], "bonded_neighbours_Å": {"Si51": "H75 1.50, Si43 2.35, Ge44 2.39, Ge56 2.44", "H75": "Si51 1.50", "O81": "H83 0.96, H82 0.96", "H82": "O81 0.96"}, "loewdin_charges_e": {"Si51": 0.19, "H75": -0.08, "O81": -0.7, "H82": 0.41, "mean of all atoms": 0.03}, "gap_eV": {"r²SCAN+rVV10": 1.67, "HSE06-D3(BJ)": 2.07}, "dipole_e_Å": 0.05}, {"state": "the path's start", "is": "a minimum", "energy_eV": -0.18, "lengths_Å": {"Si49–O81": 3.5, "H73–H82": 2.28, "O81–H82": 0.96, "Si49–H73": 1.5}}, {"state": "the saddle", "is": "a saddle", "energy_eV": 1.32, "lengths_Å": {"Si49–O81": 1.88, "H73–H82": 1.14, "O81–H82": 1.14, "Si49–H73": 1.75}, "angles_deg": {"H82–O81–Si49": 74, "H73–Si49–O81": 71, "O81–H82–H73": 134, "Si49–H73–H82": 80}, "imaginary_wavenumber_per_cm": 1180, "stiff_vibrations_per_cm": [1336, 1610, 1892, 2017, 3703], "bonded_neighbours_Å": {"Si49": "H73 1.75, O81 1.88, Si42 2.35, Ge41 2.40, Ge52 2.55", "H73": "Si49 1.75", "O81": "H83 0.97, H82 1.14, Si49 1.88", "H82": "O81 1.14"}, "loewdin_charges_e": {"Si49": 0.49, "H73": -0.2, "O81": -0.65, "H82": 0.33, "mean of all atoms": 0.03}, "gap_eV": {"r²SCAN+rVV10": 1.63, "HSE06-D3(BJ)": 2.02}, "dipole_e_Å": 0.21}, {"state": "the path's end", "is": "a minimum", "energy_eV": -0.68, "lengths_Å": {"Si49–O81": 1.66, "H73–H82": 0.74, "O81–H82": 2.58, "Si49–H73": 4.24}, "stiff_vibrations_per_cm": [2047, 3837, 4378], "bonded_neighbours_Å": {"Si49": "O81 1.66, Si42 2.36, Ge41 2.39, Ge52 2.46", "H73": "H82 0.74", "O81": "H83 0.96, Si49 1.66", "H82": "H73 0.74"}, "loewdin_charges_e": {"Si49": 0.67, "H73": 0.01, "O81": -0.74, "H82": 0.04, "mean of all atoms": 0.03}, "gap_eV": {"r²SCAN+rVV10": 1.62, "HSE06-D3(BJ)": 2.02}, "dipole_e_Å": 0.06}, {"state": "the surface after the step", "is": "a minimum", "lengths_Å": {"Si49–O81": 1.66}, "stiff_vibrations_per_cm": [2046, 3836], "bonded_neighbours_Å": {"Si49": "O81 1.66, Si42 2.37, Ge41 2.39, Ge52 2.46", "O81": "H83 0.96, Si49 1.66"}, "loewdin_charges_e": {"Si49": 0.67, "O81": -0.74, "mean of all atoms": 0.03}, "gap_eV": {"r²SCAN+rVV10": 1.62, "HSE06-D3(BJ)": 2.02}, "band_edges_from_the_vacuum_eV": {"r²SCAN+rVV10": {"highest_filled": -4.98, "lowest_empty": -3.36}, "HSE06-D3(BJ)": {"highest_filled": -5.2, "lowest_empty": -3.18}}, "dipole_e_Å": 0.07}, {"state": "the leaving gas", "is": "a molecule of H₂", "lengths_Å": {"H73–H82": 0.74}, "stiff_vibrations_per_cm": [4430], "bonded_neighbours_Å": {"H73": "H82 0.74", "H82": "H73 0.74"}, "loewdin_charges_e": {"H73": 0.04, "H82": 0.04, "mean of all atoms": 0.04}, "homo_lumo_gap_eV": {"r²SCAN+rVV10": 10.91, "HSE06-D3(BJ)": 11.49}}]}, "structures": {"about": "Positions in Å of the reacting groups and the atoms that hold them, with the vacuum along +z. The minima and saddles are r²SCAN+rVV10's. The slab is periodic in its plane, so two bonded atoms may be printed a cell apart.", "the path's start": "Ge41 4.23 4.07 13.93; Si42 6.99 6.84 13.86; Si49 6.06 5.06 15.11; Ge52 7.77 3.31 15.17; H73 5.66 5.47 16.49; O81 8.34 5.51 17.73; H82 7.43 5.29 17.93; H83 8.38 6.47 17.80", "the saddle": "Ge41 4.22 4.06 13.94; Si42 7.00 6.85 13.81; Si49 5.95 5.21 15.13; Ge52 7.72 3.38 15.17; H73 4.80 6.39 15.72; O81 6.14 5.39 17.00; H82 5.37 6.18 16.68; H83 6.99 5.73 17.30", "the path's end": "Ge41 4.22 4.07 13.96; Si42 6.99 6.84 13.83; Si49 6.05 5.09 15.12; Ge52 7.77 3.33 15.16; H73 2.28 5.47 17.02; O81 5.57 5.54 16.64; H82 3.03 5.47 17.02; H83 6.15 6.14 17.12"}, "run_times": ["search for the step's paths with the learned potential PET-MAD and D3(BJ) (83 atoms): 680 s on 16 vCPUs (AMD EPYC).", "starts for a second search with the learned potential PET-MAD and D3(BJ) (83 atoms): 164 s on 8 vCPUs (Intel Xeon).", "searches for saddles and their ends with a learned potential, and not DFT (83 atoms): 25 s on one shared H100.", "single points on a second search's paths with the learned potential PET-MAD and D3(BJ) (83 atoms): 20 s on 4 vCPUs (AMD EPYC).", "r²SCAN+rVV10 relaxation, with the learned potential PET-MAD choosing the steps, 10 runs (80 to 83 atoms): 58 to 269 s each on 16 vCPUs (AMD EPYC, Intel Xeon).", "r²SCAN+rVV10 single point, with a search for lower electronic states, 14 runs (80 to 83 atoms): 78 to 281 s each on 16 vCPUs (AMD EPYC, Intel Xeon).", "r²SCAN+rVV10 relaxation of a molecule in the DFT code, with the learned potential PET-MAD choosing the steps, 2 runs (2 to 3 atoms): 9 to 14 s each on 8 vCPUs (AMD EPYC).", "r²SCAN+rVV10 single point of a molecule in the DFT code, with a search for lower electronic states, 4 runs (2 to 3 atoms): 13 to 25 s each on 8 vCPUs (AMD EPYC).", "r²SCAN+rVV10 search for saddles and their ends in the DFT code, with the learned potential PET-MAD choosing the steps (83 atoms): 747 s on 16 vCPUs (Intel Xeon).", "search for the lowest product with the learned potential PET-MAD and D3(BJ) (83 atoms): 96 s on 16 vCPUs (AMD EPYC).", "first guesses at the step's saddles with the learned potential PET-MAD and D3(BJ) (83 atoms): 343 s on 16 vCPUs (AMD EPYC).", "relaxations with a learned potential, and not DFT (81 atoms): 24 s on one shared H100.", "checks of the proposed structures with the learned potential PET-MAD and D3(BJ) (83 atoms): 24 s on 8 vCPUs (AMD EPYC).", "rev-vdW-DF2 single point of a molecule in the DFT code, with a search for lower electronic states, 2 runs (2 to 3 atoms): 9 s each on 8 vCPUs (AMD EPYC).", "RPBE single point of a molecule in the DFT code, with a search for lower electronic states, 2 runs (2 to 3 atoms): 4 to 6 s each on 8 vCPUs (AMD EPYC).", "HSE06-D3(BJ) single point of a molecule in the DFT code, with a search for lower electronic states, 2 runs (2 to 3 atoms): 11 to 16 s each on 8 vCPUs (AMD EPYC).", "ωB97M-V single point of a molecule in the DFT code, with a search for lower electronic states, 2 runs (2 to 3 atoms): 21 to 30 s each on 8 vCPUs (AMD EPYC).", "rev-vdW-DF2 single point, with a search for lower electronic states (80 atoms): 81 s on 16 vCPUs (Intel Xeon).", "RPBE single point, with a search for lower electronic states (80 atoms): 84 s on 16 vCPUs (AMD EPYC).", "HSE06-D3(BJ) single point, with a search for lower electronic states (80 atoms): 16 s on one H200.", "ωB97M-V single point, with a search for lower electronic states (80 atoms): 46 s on one H200.", "rev-vdW-DF2 single points on 4 structures in the DFT code, with a search for lower electronic states (83 atoms): 473 s on 16 vCPUs (Intel Xeon).", "RPBE single points on 4 structures in the DFT code, with a search for lower electronic states (83 atoms): 268 s on 16 vCPUs (AMD EPYC).", "HSE06-D3(BJ) single points on 4 structures in the DFT code, with a search for lower electronic states (83 atoms): 65 s on one H200.", "ωB97M-V single points on 4 structures in the DFT code, with a search for lower electronic states (83 atoms): 171 s on one H200.", "r²SCAN+rVV10 single points on 4 structures in the DFT code, with a search for lower electronic states (83 atoms): 1,056 s on 16 vCPUs (AMD EPYC).", "r²SCAN+rVV10 force constants by finite differences in the DFT code, 5 runs (80 to 83 atoms): 484 to 660 s each on 16 vCPUs (AMD EPYC).", "r²SCAN+rVV10 force constants by finite differences in the DFT code, 2 runs (2 to 3 atoms): 19 to 32 s each on 8 vCPUs (AMD EPYC).", "single points of a molecule or a capped cluster in HSE06-D3(BJ), ωB97M-V, r²SCAN+rVV10, in a triple-zeta basis, in the DFT code, 7 runs (2 to 17 atoms): 2 to 16 s each on 8 vCPUs (AMD EPYC, Intel Xeon).", "CCSD(T) of a molecule or a capped cluster in a triple-zeta basis, with MP2 in a quadruple-zeta one, in the DFT code, 5 runs (14 to 17 atoms): 33 to 60 s each on 16 vCPUs (AMD EPYC, Intel Xeon).", "CCSD(T) of a molecule or a capped cluster in a triple-zeta basis, with MP2 in a quadruple-zeta one, in the DFT code, 2 runs (2 to 3 atoms): 3 to 5 s each on 8 vCPUs (AMD EPYC)."]}